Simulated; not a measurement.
{"material": "amorphous Si₉₅Y₅ oxynitride with 70% N", "nominal_atomic_percent": {"N": 41.58, "O": 17.82, "Si": 38.57, "Y": 2.03}, "how_its_cells_were_made": "The learned potential PET-MAD-S 1.6 cooled 6 melts of about 101 atoms (starting temperature 3700 to 4200 K) at 81 to 93 K/ps, with its pressure corrected to DFT's, to 45% of their starting temperature, and then to 300 K in a few ps. VASP, in r²SCAN+rVV10 without spin, then relaxed each glass's atoms and volume at 0 K. Springs kept the hot anions from pairing. So fast a quench leaves more disorder than a real glass has, and the composition may really crystallise or unmix.", "cell": "Number 3 of 5. One cell's values scatter about the glass's.", "atoms_in_the_cell": {"N": 42, "O": 18, "Si": 39, "Y": 2}, "structure": {"method": "A learned potential's quench, last relaxed in r²SCAN+rVV10 by our DFT code.", "cubic_cell_side_angstrom": 10.505, "positions_angstrom": {"N": [[0.04, 6.13, 4.76], [9.4, 1.82, 10.02], [4.56, 7.76, 10.03], [8.48, 4.09, 0.34], [3.48, 8.9, 2.12], [3.81, 5.26, 5.69], [9.47, 4.39, 8.23], [1.46, 10.35, 1.74], [5.78, 3.04, 1.28], [1.32, 3.5, 9.06], [4.04, 0.64, 8.15], [3.55, 2.57, 10.24], [3.18, 6.91, 7.98], [6.07, 5.55, 0.27], [1.48, 10.41, 4.7], [7.02, 6.11, 5.19], [4.84, 7.56, 4.34], [6.87, 3.19, 8.99], [6.49, 8.5, 6.49], [8.43, 6.84, 1.64], [5.87, 1.29, 6.44], [6.56, 9.88, 4.45], [8.57, 6.8, 7.04], [0.64, 6.2, 7.78], [8.96, 4.49, 5.14], [9.32, 6.7, 9.85], [1.63, 0.76, 9.53], [1.21, 4.01, 6.24], [9.73, 10.17, 8.48], [4.15, 10.44, 0.28], [8.4, 2.31, 2.44], [1.81, 7.79, 0.06], [2.98, 2.09, 5.8], [3.99, 9.89, 5.77], [2.2, 7.63, 5.46], [0.53, 2.74, 1.17], [0.51, 1.11, 6.97], [0.79, 8.28, 2.93], [1.61, 9.12, 7.33], [3.68, 4.07, 7.8], [5.78, 6.2, 7.94], [0.06, 2.33, 4.58]], "O": [[8.75, 10.17, 6.07], [0.35, 5.29, 1.29], [1.08, 4.19, 3.49], [7.2, 0.25, 9.29], [6.57, 3.72, 6.31], [8.38, 1.99, 7.48], [3.14, 5.35, 10.06], [7.08, 7.91, 9.63], [8.63, 7.96, 4.64], [6.11, 8.52, 1.57], [6.73, 4.22, 3.52], [2.53, 6.29, 3.42], [2.96, 4.0, 1.8], [5.83, 1.82, 3.63], [3.59, 1.55, 2.31], [8.84, 9.42, 0.4], [9.67, 0.1, 3.32], [8.01, 1.68, 4.85]], "Si": [[2.34, 9.36, 5.73], [3.0, 6.99, 9.76], [6.87, 6.82, 6.76], [4.21, 5.66, 7.37], [2.92, 3.78, 6.25], [9.36, 5.71, 0.75], [9.5, 6.18, 8.28], [5.28, 8.91, 5.17], [1.32, 4.11, 1.93], [3.39, 0.94, 9.62], [2.97, 3.9, 9.34], [6.74, 2.51, 7.37], [4.68, 8.83, 0.92], [3.15, 0.08, 1.75], [4.14, 0.98, 6.53], [7.78, 9.09, 5.4], [8.94, 6.36, 5.3], [1.27, 1.5, 5.46], [6.53, 1.01, 4.83], [9.39, 0.68, 7.12], [0.79, 2.16, 10.04], [0.91, 10.42, 8.2], [0.67, 9.98, 3.22], [6.59, 4.01, 0.04], [9.32, 2.72, 1.08], [8.36, 7.85, 0.24], [1.83, 8.56, 1.52], [9.27, 1.61, 3.8], [6.71, 2.8, 2.68], [0.62, 4.43, 7.78], [7.31, 4.46, 5.07], [8.72, 0.06, 9.75], [4.01, 2.82, 1.35], [3.53, 6.61, 4.68], [1.17, 7.06, 4.02], [0.12, 4.23, 4.83], [1.74, 7.38, 7.23], [8.61, 3.22, 9.08], [5.9, 6.72, 9.64]], "Y": [[6.51, 6.74, 2.76], [5.64, 9.58, 8.51]]}}, "density": {"method": "The volume that VASP's r²SCAN+rVV10 gave after the learned potential's quench.", "known_error": "It was 4% from the measured density (root mean square) in 45 oxide glasses and dense films.", "g_per_cm3": 3.08}, "thermal_conductivity": {"method": "Calculated by the harmonic theory of Allen and Feldman, in r²SCAN+rVV10 without spin, by our plane-wave PAW DFT code. That relaxed the cell's atoms again at its volume, to 0.003 eV/Å, and found its force constants by perturbation theory, at 500 eV and Γ. They were interpolated to 4×4×4 wavevectors, with the long-ranged forces of the Born charges. A mode's diffusivity sums its couplings to the others by the heat flux, and we gave that sum's delta function a Gaussian's standard deviation of 1.7 meV, which is four spacings of the lower half of the modes. The modes have Bose–Einstein statistics, and the structure is frozen at every temperature. Anharmonicity, the long free paths of sound waves, any electrons' heat and a film's interfaces are left out.", "known_error": "It usually reads low, and it failed its check on films. For about 55 bulk oxide glasses at room temperature, it gave a median 0.8 of the measured value, and 0.65 to 1.1 for eight in ten. About a quarter of those were measured as diffusivities, which we multiplied by our own heat capacities. For 19 oxide and nitride films the median was 0.8 too, but that range was 0.5 to 1.6, and it predicted the changes between one laboratory's films no better than assuming none. In–Zn and In–Ga–Zn oxides read 0.45 to 0.75, and no oxide of Hf or Zr could be checked. Other temperatures are nearly unchecked, and the cold values can be much lower still, as Si₃N₄'s was at 100 K.", "cautions": ["Some of these results are doubtful; see the notes after them."], "at_300_k_w_per_m_k": 1.11, "along_x_y_and_z_at_300_k_w_per_m_k": [1.12, 1.22, 0.977], "by_temperature_w_per_m_k": {"100 K": 0.406, "150 K": 0.654, "200 K": 0.847, "250 K": 0.993, "300 K": 1.11, "400 K": 1.26, "500 K": 1.35, "600 K": 1.41}, "notes_on_the_results": {"cautions": ["In this cell, halving or doubling the Gaussian changes the value at 100 K by 10%."]}}, "dielectric_response": {"method": "Perturbation theory in r²SCAN+rVV10 by our DFT code, on a shifted 2×2×2 mesh, with the ions' part from the harmonic modes at Γ. One soft mode can dominate that part in a cell.", "known_error": "These weren't themselves checked against measurements. In 356 oxide cells both constants were a median 2% above those of a method in VASP, whose static constant erred by about 25% against measured oxides. That one was 1.6 to 1.8 times too high for five of nine films with much La or Zr, and only 0.4 to 0.6 of the four highest measured constants, those of Nb₂O₅, SrTa₂O₆, LaLuO₃ and a bismuth borate.", "electronic_dielectric_constant": 3.63, "static_dielectric_constant": 8.56, "mean_born_charges_e": {"N": -2.32, "O": -1.98, "Si": 3.22, "Y": 3.84}}, "notes_on_the_results": {"remarks": ["One melt gave no relaxation. The relaxation stalled."]}, "run_times": ["r²SCAN+rVV10 relaxation, perturbation theory with a field and Allen–Feldman sums in our DFT code (101 atoms): 358 s on 16 vCPUs (AMD EPYC)."]}